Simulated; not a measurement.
{"formula": "Cu2Ge(PO4)2(OH)2·4H2O", "space_group": "P2_1/c", "property": "phonon spectrum", "method": {"name": "harmonic phonons by finite displacements in r²SCAN", "program": "The DFT code for the forces and phonopy 4.13 for the interpolation, with our own scripts for the force constants and sums", "known_error": "In our tests of r²SCAN on magnetic insulators, mostly with a U, the highest optical frequency at Γ, without any longitudinal shift, was typically 1% from the measured one and at worst 35% (17 crystals), and the entropy, which lacks the spins' part, up to 22% too low (4)."}, "notes": ["The force constants are from frozen waves at 8 distinct wavevectors, on a superlattice that is at least 10 Å across.", "The LO–TO splitting is from Born charges and ε∞ found by perturbation theory with PBEsol+U, on the crystal as relaxed in PBEsol+U, with a U of 7 eV on Cu, so the longitudinal modes and the highest frequency are less sure than the rest.", "The optical frequencies at Γ are without the shift of the longitudinal modes.", "The sums over the modes are given whether or not the crystal survives to each temperature, and leave out anharmonicity, thermal expansion and the spins' part.", "An instability between the calculated wavevectors could be missed, as could a weak one to a uniform strain.", "The Debye temperature is that of a Debye spectrum with the same mean frequency, and can lie far from the usual one, which rests on the sound waves.", "The dispersion's lines are in the reciprocal axes of the conventional cell, and run from Γ up to the wave that doubles the primitive cell. A point with * is interpolated, which is least sure for the lowest branches, and can make a real mode imaginary. At ζ = 0 the longitudinal modes have their shift for that direction. Only the lowest and the highest modes are listed, and … stands for the rest.", "Wavevectors q are in the reciprocal axes of the conventional cell.", "The remaining notes are on the crystal's structure and ground state.", "r²SCAN can choose the wrong magnetic order, or give one to a crystal that really has none."], "caution": "The crystal's structure or ground state is in some doubt; see the notes after the results.", "structure": {"cell": {"a": 5.088, "b": 8.466, "c": 13.275, "beta": 111.08}, "sites": [["Cu", "4e", 0.0296, 0.0531, 0.2663], ["Ge", "2a", 0, 0, 0], ["H", "4e", 0.0075, 0.1308, 0.4413], ["H", "4e", 0.2661, 0.7355, 0.8861], ["H", "4e", 0.2971, 0.5828, 0.1294], ["H", "4e", 0.353, 0.0418, 0.1689], ["H", "4e", 0.4563, 0.7002, 0.8211], ["P", "4e", 0.3989, 0.173, 0.901], ["O", "4e", 0.0978, 0.5513, 0.1106], ["O", "4e", 0.1506, 0.0665, 0.1427], ["O", "4e", 0.1979, 0.1681, 0.9652], ["O", "4e", 0.2633, 0.6939, 0.8173], ["O", "4e", 0.2965, 0.6485, 0.5173], ["O", "4e", 0.3314, 0.0441, 0.8151], ["O", "4e", 0.3813, 0.1604, 0.354]], "relaxed_in": "r²SCAN", "starting_structure": "a calculated one from the Materials Project"}, "values": {"has_imaginary_modes": false, "highest_frequency_cm-1": 3773, "optical_frequencies_at_gamma_cm-1": [63, 67, 70, 81, 91, 94, 96, 107, 110, 112, 121, 122, 124, 126, 128, 136, 136, 137, 142, 150, 151, 157, 158, 160, 161, 161, 167, 173, 180, 181, 190, 192, 195, 202, 202, 215, 217, 222, 222, 223, 234, 236, 239, 248, 259, 269, 271, 281, 285, 287, 287, 293, 296, 308, 314, 318, 325, 329, 333, 336, 338, 352, 355, 390, 392, 395, 399, 403, 404, 406, 408, 414, 416, 419, 420, 427, 438, 450, 451, 469, 472, 475, 476, 513, 522, 523, 528, 534, 538, 541, 541, 546, 551, 554, 558, 585, 586, 604, 605, 609, 619, 621, 625, 628, 629, 635, 639, 663, 666, 678, 680, 789, 792, 792, 794, 802, 809, 823, 833, 888, 889, 891, 897, 964, 964, 988, 990, 991, 993, 995, 996, 1029, 1054, 1063, 1076, 1078, 1095, 1115, 1125, 1267, 1271, 1274, 1275, 1630, 1631, 1633, 1634, 1678, 1680, 1681, 1682, 3243, 3244, 3248, 3250, 3329, 3330, 3331, 3332, 3575, 3577, 3578, 3583, 3590, 3592, 3594, 3596, 3766, 3767, 3767, 3767], "highest_longitudinal_frequency_at_gamma_cm-1": 3773, "frequencies_at_zone_boundary_cm-1": {"q = (0, 0, 1/2)": [38, 38, 45, 45, 62, 62, 94, 94, 98, 98, 106, 106, 121, 121, 121, 121, 127, 127, 131, 131, 133, 133, 142, 142, 154, 154, 162, 162, 166, 166, 179, 179, 182, 182, 196, 196, 211, 211, 218, 218, 220, 220, 228, 228, 240, 240, 259, 259, 268, 268, 282, 282, 289, 289, 293, 293, 310, 310, 327, 327, 335, 335, 341, 341, 348, 348, 392, 392, 398, 398, 405, 405, 413, 413, 415, 415, 419, 419, 437, 437, 455, 455, 458, 458, 484, 484, 517, 517, 526, 526, 538, 538, 540, 540, 551, 551, 557, 557, 584, 584, 605, 605, 621, 621, 622, 622, 635, 635, 638, 638, 666, 666, 679, 679, 788, 788, 797, 797, 805, 805, 828, 828, 890, 890, 896, 896, 964, 964, 989, 989, 992, 992, 996, 996, 1057, 1057, 1075, 1075, 1088, 1088, 1125, 1125, 1269, 1269, 1277, 1277, 1632, 1632, 1634, 1634, 1679, 1679, 1682, 1682, 3243, 3243, 3249, 3249, 3329, 3329, 3332, 3332, 3577, 3577, 3584, 3584, 3591, 3591, 3597, 3597, 3767, 3767, 3768, 3768], "q = (0, 1/2, 0)": [42, 42, 56, 56, 66, 66, 97, 97, 101, 101, 107, 107, 120, 120, 122, 122, 129, 129, 134, 134, 142, 142, 145, 145, 148, 148, 162, 162, 172, 172, 182, 182, 191, 191, 197, 197, 203, 203, 208, 208, 217, 217, 225, 225, 247, 247, 256, 256, 269, 269, 279, 279, 289, 289, 296, 296, 306, 306, 318, 318, 332, 332, 344, 344, 358, 358, 390, 390, 396, 396, 398, 398, 404, 404, 419, 419, 421, 421, 437, 437, 454, 454, 468, 468, 482, 482, 512, 512, 514, 514, 542, 542, 549, 549, 563, 563, 566, 566, 583, 583, 603, 603, 615, 615, 623, 623, 628, 628, 642, 642, 676, 676, 683, 683, 788, 788, 793, 793, 815, 815, 831, 831, 889, 889, 894, 894, 964, 964, 989, 989, 992, 992, 996, 996, 1036, 1036, 1074, 1074, 1112, 1112, 1132, 1132, 1269, 1269, 1275, 1275, 1631, 1631, 1634, 1634, 1679, 1679, 1684, 1684, 3245, 3245, 3250, 3250, 3330, 3330, 3332, 3332, 3576, 3576, 3583, 3583, 3589, 3589, 3598, 3598, 3767, 3767, 3767, 3767], "q = (0, 1/2, 1/2)": [42, 42, 49, 49, 81, 81, 84, 84, 98, 98, 116, 116, 121, 121, 126, 126, 126, 126, 132, 132, 138, 138, 144, 144, 154, 154, 166, 166, 170, 170, 180, 180, 186, 186, 192, 192, 209, 209, 215, 215, 215, 215, 229, 229, 234, 234, 260, 260, 271, 271, 279, 279, 288, 288, 299, 299, 311, 311, 316, 316, 332, 332, 337, 337, 359, 359, 388, 388, 398, 398, 401, 401, 407, 407, 410, 410, 432, 432, 433, 433, 455, 455, 462, 462, 484, 484, 513, 513, 513, 513, 543, 543, 548, 548, 562, 562, 567, 567, 580, 580, 609, 609, 617, 617, 619, 619, 627, 627, 642, 642, 674, 674, 683, 683, 787, 787, 796, 796, 812, 812, 828, 828, 891, 891, 894, 894, 964, 964, 989, 989, 992, 992, 996, 996, 1037, 1037, 1074, 1074, 1110, 1110, 1129, 1129, 1269, 1269, 1275, 1275, 1632, 1632, 1633, 1633, 1679, 1679, 1684, 1684, 3245, 3245, 3249, 3249, 3330, 3330, 3332, 3332, 3577, 3577, 3582, 3582, 3589, 3589, 3598, 3598, 3767, 3767, 3767, 3767], "q = (1/2, 0, 0)": [65, 67, 89, 92, 99, 102, 106, 109, 111, 112, 121, 125, 127, 128, 129, 131, 137, 140, 143, 146, 151, 153, 153, 159, 162, 168, 170, 174, 178, 181, 181, 190, 196, 197, 204, 209, 209, 213, 213, 224, 231, 232, 234, 236, 237, 240, 246, 248, 250, 257, 258, 266, 287, 294, 309, 310, 315, 322, 322, 325, 331, 335, 340, 346, 356, 359, 378, 381, 383, 389, 391, 400, 408, 412, 418, 423, 424, 430, 431, 445, 446, 458, 461, 472, 475, 477, 510, 515, 524, 527, 530, 539, 547, 551, 564, 568, 568, 574, 575, 591, 599, 603, 606, 610, 617, 624, 627, 631, 632, 636, 658, 660, 665, 666, 784, 796, 800, 800, 806, 815, 826, 831, 884, 886, 892, 894, 969, 971, 977, 979, 1012, 1015, 1018, 1020, 1029, 1034, 1078, 1079, 1080, 1084, 1099, 1099, 1268, 1269, 1277, 1282, 1634, 1635, 1636, 1636, 1683, 1684, 1687, 1690, 3262, 3264, 3268, 3271, 3341, 3344, 3359, 3366, 3576, 3578, 3578, 3579, 3588, 3589, 3590, 3592, 3767, 3768, 3769, 3770], "q = (1/2, 0, 1/2)": [65, 65, 97, 97, 103, 103, 106, 106, 111, 111, 116, 116, 125, 125, 132, 132, 141, 141, 145, 145, 153, 153, 155, 155, 163, 163, 172, 172, 177, 177, 185, 185, 196, 196, 203, 203, 216, 216, 226, 226, 227, 227, 234, 234, 238, 238, 247, 247, 257, 257, 261, 261, 290, 290, 310, 310, 317, 317, 319, 319, 338, 338, 344, 344, 352, 352, 378, 378, 384, 384, 397, 397, 414, 414, 423, 423, 424, 424, 436, 436, 454, 454, 466, 466, 477, 477, 511, 511, 527, 527, 537, 537, 548, 548, 567, 567, 572, 572, 581, 581, 600, 600, 610, 610, 623, 623, 624, 624, 638, 638, 660, 660, 665, 665, 788, 788, 801, 801, 812, 812, 828, 828, 886, 886, 892, 892, 970, 970, 978, 978, 1012, 1012, 1021, 1021, 1031, 1031, 1077, 1077, 1083, 1083, 1099, 1099, 1268, 1268, 1279, 1279, 1634, 1634, 1636, 1636, 1683, 1683, 1688, 1688, 3263, 3263, 3270, 3270, 3342, 3342, 3362, 3362, 3577, 3577, 3578, 3578, 3588, 3588, 3592, 3592, 3767, 3767, 3769, 3769], "q = (1/2, 1/2, 0)": [79, 79, 85, 85, 106, 106, 108, 108, 117, 117, 118, 118, 131, 131, 134, 134, 139, 139, 143, 143, 152, 152, 156, 156, 163, 163, 172, 172, 183, 183, 187, 187, 199, 199, 202, 202, 213, 213, 213, 213, 228, 228, 234, 234, 235, 235, 248, 248, 256, 256, 265, 265, 289, 289, 311, 311, 318, 318, 322, 322, 336, 336, 339, 339, 352, 352, 384, 384, 387, 387, 400, 400, 408, 408, 416, 416, 429, 429, 438, 438, 447, 447, 474, 474, 483, 483, 508, 508, 531, 531, 535, 535, 547, 547, 561, 561, 567, 567, 581, 581, 602, 602, 605, 605, 625, 625, 635, 635, 638, 638, 659, 659, 666, 666, 789, 789, 794, 794, 810, 810, 832, 832, 884, 884, 893, 893, 971, 971, 978, 978, 1013, 1013, 1018, 1018, 1032, 1032, 1078, 1078, 1084, 1084, 1099, 1099, 1268, 1268, 1279, 1279, 1635, 1635, 1636, 1636, 1684, 1684, 1687, 1687, 3262, 3262, 3271, 3271, 3348, 3348, 3353, 3353, 3577, 3577, 3578, 3578, 3588, 3588, 3592, 3592, 3768, 3768, 3768, 3768], "q = (1/2, 1/2, 1/2)": [82, 82, 87, 87, 104, 104, 107, 107, 116, 116, 124, 124, 130, 130, 135, 135, 137, 137, 145, 145, 148, 148, 156, 156, 162, 162, 170, 170, 184, 184, 192, 192, 192, 192, 205, 205, 207, 207, 217, 217, 227, 227, 233, 233, 240, 240, 248, 248, 252, 252, 267, 267, 290, 290, 310, 310, 319, 319, 324, 324, 333, 333, 336, 336, 357, 357, 371, 371, 390, 390, 401, 401, 418, 418, 421, 421, 422, 422, 433, 433, 448, 448, 473, 473, 484, 484, 509, 509, 532, 532, 535, 535, 548, 548, 560, 560, 568, 568, 579, 579, 601, 601, 607, 607, 629, 629, 629, 629, 640, 640, 659, 659, 666, 666, 788, 788, 794, 794, 811, 811, 832, 832, 886, 886, 892, 892, 970, 970, 978, 978, 1013, 1013, 1018, 1018, 1032, 1032, 1078, 1078, 1082, 1082, 1100, 1100, 1269, 1269, 1279, 1279, 1635, 1635, 1636, 1636, 1684, 1684, 1687, 1687, 3262, 3262, 3271, 3271, 3349, 3349, 3352, 3352, 3578, 3578, 3578, 3578, 3588, 3588, 3592, 3592, 3768, 3768, 3768, 3768]}, "dispersion_cm-1": {"(ζ, 0, 0)": {"ζ = 0": [0, 0, 0, 63, 67, 70, 81, 91, 94, 96, 107, 110, 112, 121, 122, 124, 126, "…", 3598, 3766, 3767, 3767, 3769], "ζ = 1/4*": [50, 50, 54, 77, 82, 83, 99, 101, 103, 110, 113, 118, 122, 123, 123, "…", 3595, 3767, 3767, 3769, 3769], "ζ = 1/2": [65, 67, 89, 92, 99, 102, 106, 109, 111, 112, 121, 125, 127, 128, 129, "…", 3592, 3767, 3768, 3769, 3770]}, "(0, ζ, 0)": {"ζ = 0": [0, 0, 0, 63, 67, 70, 82, 91, 94, 96, 107, 112, 113, 121, 122, 126, 128, "…", 3594, 3604, 3766, 3767, 3767, 3767], "ζ = 1/4*": [21, 33, 33, 59, 71, 72, 82, 96, 99, 100, 106, 110, 117, 120, 124, "…", 3595, 3602, 3766, 3767, 3767, 3767], "ζ = 1/2": [42, 42, 56, 56, 66, 66, 97, 97, 101, 101, 107, 107, 120, 120, 122, 122, 129, 129, 134, 134, 142, 142, 145, 145, 148, 148, 162, 162, 172, 172, "…", 3583, 3583, 3589, 3589, 3598, 3598, 3767, 3767, 3767, 3767]}, "(0, 0, ζ)": {"ζ = 0": [0, 0, 0, 63, 67, 70, 81, 91, 94, 96, 107, 110, 113, 121, 122, 124, 128, "…", 3603, 3766, 3767, 3767, 3768], "ζ = 1/4*": [21, 23, 34, 59, 62, 69, 80, 96, 97, 99, 105, 111, 116, 122, 122, 124, "…", 3601, 3766, 3767, 3767, 3768], "ζ = 1/2": [38, 38, 45, 45, 62, 62, 94, 94, 98, 98, 106, 106, 121, 121, 121, 121, 127, 127, 131, 131, 133, 133, 142, 142, 154, 154, 161, 161, 166, 166, "…", 3584, 3584, 3591, 3591, 3597, 3597, 3767, 3767, 3768, 3768]}}, "density_of_states": {"bin_width_cm-1": 200, "percent_of_modes": [20, 21, 17, 10, 8, 6, 2, 0, 5, 0, 0, 0, 0, 0, 0, 0, 5, 5, 2]}, "mean_frequency_cm-1": 881, "mean_frequency_by_element_cm-1": {"Cu": 202, "Ge": 277, "H": 1686, "P": 644, "O": 481}, "debye_temperature_of_the_mean_frequency_K": 1691, "widest_gap_cm-1": 1553, "branch_groups": [{"branches": 86, "range_cm-1": [0, 492], "kinetic_energy_percent": {"O": 63, "Cu": 13, "H": 12}}, {"branches": 24, "range_cm-1": [508, 652], "kinetic_energy_percent": {"O": 63, "H": 22, "P": 11}}, {"branches": 4, "range_cm-1": [658, 684], "kinetic_energy_percent": {"H": 81, "O": 15}}, {"branches": 8, "range_cm-1": [784, 833], "kinetic_energy_percent": {"H": 88, "O": 11}}, {"branches": 4, "range_cm-1": [884, 897], "kinetic_energy_percent": {"H": 93}}, {"branches": 16, "range_cm-1": [963, 1132], "kinetic_energy_percent": {"O": 69, "P": 29}}, {"branches": 4, "range_cm-1": [1267, 1282], "kinetic_energy_percent": {"H": 92}}, {"branches": 4, "range_cm-1": [1630, 1636], "kinetic_energy_percent": {"H": 93}}, {"branches": 4, "range_cm-1": [1678, 1690], "kinetic_energy_percent": {"H": 93}}, {"branches": 4, "range_cm-1": [3243, 3271], "kinetic_energy_percent": {"H": 94}}, {"branches": 4, "range_cm-1": [3329, 3388], "kinetic_energy_percent": {"H": 94}}, {"branches": 8, "range_cm-1": [3575, 3605], "kinetic_energy_percent": {"H": 95}}, {"branches": 4, "range_cm-1": [3766, 3773], "kinetic_energy_percent": {"H": 94}}], "zero_point_energy_meV_per_atom": 163.9, "vibrational_free_energy_meV_per_atom": {"50 K": 164, "100 K": 163, "200 K": 156, "298 K": 145, "600 K": 83, "1000 K": -44}, "vibrational_entropy_J_per_K_mol_atoms": {"50 K": 0.9, "100 K": 3.3, "200 K": 8.8, "298 K": 13.7, "600 K": 25.1, "1000 K": 35.3}, "isochoric_heat_capacity_J_per_K_mol_atoms": {"50 K": 2.0, "100 K": 5.5, "200 K": 10.6, "298 K": 13.8, "600 K": 18.6, "1000 K": 21.0}, "isochoric_specific_heat_at_298_K_J_per_g_K": 0.808, "mean_on_site_force_constant_N_per_m": {"Cu": 221, "Ge": 441, "H": 268, "P": 1007, "O": 430}, "rms_displacement_along_one_axis_at_298_K_Å": {"Cu": 0.096, "Ge": 0.077, "H": 0.195, "P": 0.082, "O": 0.114}, "rms_displacement_along_one_axis_at_0_K_Å": {"Cu": 0.044, "Ge": 0.036, "H": 0.148, "P": 0.041, "O": 0.064}, "rms_displacement_by_axis_at_298_K_Å": {"Cu": {"a": 0.085, "b": 0.114, "c": 0.086}, "Ge": {"a": 0.067, "b": 0.091, "c": 0.072}, "H": {"a": 0.176, "b": 0.215, "c": 0.194}, "P": {"a": 0.069, "b": 0.095, "c": 0.08}, "O": {"a": 0.106, "b": 0.124, "c": 0.112}}}, "ground_state": {"method": "r²SCAN", "program": "dft", "energy_above_hull_meV_per_atom": 0, "magnetic_order": "antiferromagnetic", "kind_of_order_is_decided_in_this_method": false}, "notes_on_the_results": {"notes": ["The zone's boundary is listed only where a wave doubles the cell. The softest mode there has 46% of its kinetic energy on O, 30% on Cu, 12% on P and 10% on Ge, and moves the atoms mostly along b.", "The forces are those of its calculated antiferromagnetic order at 0 K.", "The remaining notes are on the crystal's structure and ground state.", "The magnetic order is undecided, since the lowest states are too close to rank with confidence.", "The gap depends on the order: in r²SCAN and on the same k-points, another state, with a net moment of 1.0 μB per formula unit, has a gap that is 0.23 eV narrower.", "Without a U, the gap in r²SCAN of a compound with moments on an open d shell can be several times too narrow."]}, "run_times": {"this_property": ["r²SCAN single point, 402 runs (spin-polarised): from 31 s (58 atoms, 48 k-points) to 4.2 min (116 atoms, 24 k-points) on 16 vCPUs, summing to 10 h.", "PBEsol+U single point, 3 runs (58 atoms, spin-polarised): from 17 s (24 k-points) to 67 s (72 k-points) on 16 vCPUs, summing to 2.0 min.", "PBEsol+U search for the lowest filling of the orbitals (58 atoms, 6 k-points, spin-polarised, light settings): 66 s on 4 vCPUs (Intel Xeon).", "PBEsol+U relaxation (58 atoms, 24 k-points, spin-polarised, 8 steps): 43 s on 16 vCPUs (AMD EPYC).", "PBEsol+U single point with band energies, 2 runs (58 atoms, 72 k-points, spin-polarised): 52 s (bands at 19 k-points) and 85 s (bands at 55 k-points) on 16 vCPUs (AMD EPYC).", "PBEsol+U DFPT permittivity and Born charges with their ground state (58 atoms, 36 k-points, further k-points of its own for the field's response, spin-polarised): 96 s on 16 vCPUs (AMD EPYC).", "phonopy, phonon spectrum and thermal properties from given force constants (58 atoms): 20 s on 4 vCPUs (AMD EPYC).", "phonopy, phonon density of states from given force constants (58 atoms): 7 s on 4 vCPUs (AMD EPYC).", "phonopy, phonon dispersion from given force constants (58 atoms): 3 s on 4 vCPUs (AMD EPYC).", "Together these used 165 vCPU-hours."]}}